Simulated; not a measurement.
{"formula": "Sr3Ag", "space_group": "Cmcm", "property": "plasma frequency and Fermi velocity", "method": {"name": "r²SCAN", "program": "The DFT code and BoltzTraP2 26.3.1", "known_error": "In our tests on 28 metals, its plasma frequencies missed the measured ones by 13% in the median and were mostly too high, most of all in the magnets Fe and FeSn, at 1.7 and 2.6 times the measured."}, "notes": ["BoltzTraP2 interpolated the bands from 770 irreducible k-points. The sums over the Fermi surface are at 300 K, without spin–orbit coupling. The plasma frequency is Drude's, unscreened. All electrons are taken to have one mean free path λ, which isn't calculated. Correlations that make electrons heavier are left out.", "These are the figures of the magnetic order that is given, and can change much with that order."], "caution": "The crystal's structure or ground state is in some doubt; see the notes after the results.", "structure": {"cell": {"a": 4.417, "b": 14.405, "c": 10.877}, "sites": [["Sr", "4c", 0, 0.081, 0.25], ["Sr", "8f", 0, 0.3569, 0.0677], ["Ag", "4c", 0, 0.7494, 0.25]], "relaxed_in": "r²SCAN", "starting_structure": "a calculated one from the Alexandria database"}, "values": {"plasma_frequency_eV": 2.95, "rms_fermi_velocity_1e5_m_per_s": 3.74, "resistivity_times_mean_free_path_1e-16_ohm_m2": 22.6, "lowest_plasma_frequency_eV": 2.65, "highest_plasma_frequency_eV": 3.25, "resistivity_times_mean_free_path_along_best_axis_1e-16_ohm_m2": 18.6, "resistivity_times_mean_free_path_along_worst_axis_1e-16_ohm_m2": 28.0, "spin_polarisation_of_current_percent": 17}, "ground_state": {"method": "r²SCAN", "program": "dft", "energy_above_hull_meV_per_atom": 6, "magnetic_order": "ferromagnetic", "kind_of_order_is_decided_in_this_method": false}, "notes_on_the_results": {"notes": ["The plasma frequency is 3.25 eV along c, 2.92 along b and 2.65 along a, with a root mean square of 2.95.", "The resistivity times λ is 18.6 × 10⁻¹⁶ Ω m² along c, 23.1 along b and 28.0 along a, with a harmonic mean of 22.6.", "The mean plasma frequency is 2.26 eV for the majority spin and 1.89 eV for the minority spin, which add in squares. In these sums the two spins have 0.51 and 0.51 states per eV and atom, with root-mean-square velocities of 4.05 and 3.40 × 10⁵ m/s. With one relaxation time, the current's spin polarisation is 17%, in favour of the majority spin.", "The remaining notes are on the crystal's structure and ground state.", "Another structure of this formula, one from Alexandria in space group Pnma, lies 5 meV per atom below the crystal.", "The magnetic order is undecided, since a rougher run with opposed spins, which are slight within the atomic spheres, ended near or below parallel spins and wasn't followed up. DFT often gives a metal weak moments that the real one lacks, so this one's may not be real."]}, "run_times": {"this_property": ["r²SCAN single point with band energies, 7 runs (8 atoms, 288 k-points, spin-polarised): from 41 s (bands at 66 k-points) to 65 s (bands at 770 k-points) on 16 vCPUs (AMD EPYC), summing to 6.1 min.", "BoltzTraP2, band interpolation and Boltzmann transport, 4 runs (8 atoms, 15 bands): from 3 s (66 irreducible k-points) to 6 s (770 irreducible k-points) on 4 vCPUs (Intel Xeon), summing to 16 s.", "Together these used 99 vCPU-minutes."]}}